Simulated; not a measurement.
{"formula": "V3N2", "space_group": "R-3c", "property": "electric field gradients and quadrupole couplings", "method": {"name": "r²SCAN", "program": "dft", "known_error": "In our tests on 74 crystals, 83 quadrupole couplings of various elements lay typically 10% from the measured ones, and within 25% four times in five, though small ones can be far off."}, "notes": ["The gradients are for atoms at rest. Vzz is the tensor's principal value of largest size. A coupling is the size of eQVzz/h, for the isotope's tabulated quadrupole moment Q (Stone, IAEA, INDC(NDS)-0833, 2021)."], "caution": "Some of these results are doubtful; see the notes after them.", "values": {"sites": {"V": {"Vzz_1e21_V_per_m2": 2.86, "asymmetry": 0.9, "Vzz_axis": "at 87° to its shortest bond (to N)", "isotope": "51V", "quadrupole_coupling_size_MHz": 3.6, "highest_NQR_line_MHz": 0.704}, "N": {"Vzz_1e21_V_per_m2": -0.02}}}, "structure": {"cell": {"a": 4.858, "c": 14.26}, "sites": [["V", "18e", 0.3228, 0, 0.25], ["N", "12c", 0, 0, 0.1584]], "relaxed_in": "r²SCAN", "starting_structure": "a calculated one, made by putting other elements into a structure from the Materials Project or the Crystallography Open Database and relaxing it with the learned potential PET-OMat"}, "ground_state": {"method": "r²SCAN", "program": "dft", "energy_above_hull_meV_per_atom": 47, "magnetic_order": "none"}, "notes_on_the_results": {"notes": ["By Löwdin's projections, V's d orbitals hold 3.88 electrons, and dxy + dx²−y² − (dxz + dyz)/2 − dz² is −0.16, with z along the axis of Vzz. These counts move charge from anions to cations, so they compare only between sites with like neighbours, and to about 0.03 electron. A positive imbalance makes Vzz more positive, but uneven p orbitals, which aren't counted, often outweigh it.", "At N, a coarser mesh of k-points may change the gradient by up to a quarter, or by 0.04 × 10²¹ V/m² where it is small.", "At N the asymmetry comes out as 0.00, and 14N's coupling and highest NQR line as 0.0088 and 0.0066 MHz. Only Vzz is given as a value, and it shows only that the gradient is near zero, since in a metal so small a one may be mostly the k-mesh's noise.", "Where the asymmetry is near 1, Vzz's sign and axis say little."]}, "run_times": {"this_property": ["r²SCAN single point with electric field gradients, 2 runs (10 atoms): 7 s (13×13×13 k-mesh) and 13 s (17×17×17 k-mesh) on 16 vCPUs (AMD EPYC).", "r²SCAN single point (10 atoms, 1,024 k-points): 13 s on 4 vCPUs (AMD EPYC).", "Together these used 6.2 vCPU-minutes."]}}